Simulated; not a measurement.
{"formula": "Li4GeS4", "space_group": "Pnma", "property": "relaxed structure and ground state", "method": {"name": "SCAN", "program": "VASP 6.6.1", "in_general": "The crystal is relaxed with density functional theory in VASP, a plane-wave PAW code, using SCAN, a meta-GGA functional, with spin. DFT starts from a learned potential's guess (PET-MAD or PET-OMat) where that lies near the starting structure, and from the starting structure too where the guess goes far. A few collinear magnetic orders are tried wherever a moment survives, and the relaxation keeps the starting symmetry unless such an order lowers it. All this is at 0 K, for perfectly ordered crystals, without zero-point energy, spin–orbit coupling, a Hubbard U or long-range dispersion forces. VASP gives the energies, forces and stresses, and our own optimiser moves the atoms and the cell, with the stress corrected for the finite cutoff."}, "values": {"volume_Å3_per_atom": 18.53, "density_g_per_cm3": 2.28, "formation_energy_eV_per_atom": -1.221, "band_gap_eV": 2.86, "least_direct_gap_eV": 2.94, "magnetic_order": "none"}, "structure": {"cell": {"a": 14.024, "b": 7.726, "c": 6.157}, "sites": [["Li", "4a", 0, 0, 0], ["Li", "4c", 0.0873, 0.25, 0.372], ["Li", "8d", 0.1778, 0.5006, 0.8135], ["Ge", "4c", 0.4113, 0.25, 0.8517], ["S", "4c", 0.0626, 0.25, 0.7679], ["S", "4c", 0.4141, 0.25, 0.2109], ["S", "8d", 0.1564, 0.5134, 0.2185]], "relaxed_in": "SCAN", "starting_structure": "a measured one from the Crystallography Open Database", "before_relaxation": {"space_group": "Pnma", "cell": {"a": 14.034, "b": 7.755, "c": 6.15}, "sites": [["Li", "4a", 0, 0, 0], ["Li", "4c", 0.0873, 0.25, 0.3685], ["Li", "8d", 0.1768, 0.5027, 0.8003], ["Ge", "4c", 0.4108, 0.25, 0.8506], ["S", "4c", 0.061, 0.25, 0.7685], ["S", "4c", 0.4129, 0.25, 0.2034], ["S", "8d", 0.1572, 0.5149, 0.2242]]}}, "measured": ["Measured at an unlisted temperature: a = 14.034 Å, b = 7.755 Å and c = 6.150 Å (Solid State Ionics 154, 789, 2002; COD 1531922). The relaxed volume is 0.3% smaller. In the measured cell, the relaxed fractional coordinates put every atom within 0.09 Å of its measured place."], "notes_on_the_results": {"notes": ["Relaxed Li₄GeS₄: space group Pnma, 36 atoms in the primitive cell, 18.53 Å³ per atom, 2.28 g/cm³", "Neighbours: Li1 has 6 S (2 at 2.56, 2 at 2.57 and 2 at 2.89 Å) and 2 Li at 2.75 Å [LiS₆ octahedron, uneven bonds, angles 87 to 93°]. Li2 and Li3 have 4 S at 2.40 to 2.54 Å [LiS₄, with angles of 94 to 124°]. Ge has 4 S (1 at 2.21, 2 at 2.22 and 1 at 2.25 Å) [GeS₄ tetrahedron]. S1 has 1 Ge at 2.25 Å and 5 Li (1 at 2.46, 2 at 2.54 and 2 at 2.56 Å). S2 has 1 Ge at 2.21 Å and 5 Li (2 at 2.40, 1 at 2.48 and 2 at 2.89 Å). S3 has 1 Ge at 2.22 Å and 4 Li at 2.40 to 2.57 Å. The shortest Li–Ge distance is 3.00 Å.", "Formation energy: −1.221 eV per atom, from bcc Li (space group Im-3m), Ge (space group Fd-3m) and orthorhombic S₈ (space group Fddd).", "Magnetism: no moments survive from a start with parallel spins.", "Band gap (SCAN): 2.86 eV, indirect, from Γ to a point near k = (0, 0, 0.33). The least direct gap is 2.94 eV, at Γ. Here k is in the reciprocal axes of the conventional cell."]}, "run_times": {"this_calculation": ["The learned potential PET-MAD, first guess at the structure, which DFT may not use (36 atoms): 14 s on 4 vCPUs (Intel Xeon).", "VASP, SCAN single point, 2 runs (36 atoms): 5.8 min (36 k-points) and 5.9 min (8 k-points, spin-polarised, light settings) on 16 vCPUs (Intel Xeon).", "The learned potential PET-OMat, finite-difference Hessian to precondition DFT's relaxation (36 atoms): 8 s on 4 vCPUs (Intel Xeon).", "VASP, SCAN relaxation (36 atoms, 8 k-points, 5 steps): 17 min on 16 vCPUs (Intel Xeon).", "VASP, SCAN single point with band energies (36 atoms, 18 k-points, bands at 61 k-points): 40 min on 16 vCPUs (AMD EPYC).", "Together these used 18 vCPU-hours."]}}